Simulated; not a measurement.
{"formula": "Ag2SnF6", "space_group": "P4_2/mnm", "property": "infrared spectrum", "method": {"name": "r²SCAN, from the harmonic vibrations at Γ and the Born charges", "program": "dft", "known_error": "In our tests of r²SCAN on 200 measured infrared and Raman lines of 41 crystals, half of the frequencies were within 1.6% and nine in ten within 7%, soft ones worst, but no intensity was compared with a measurement."}, "notes": ["By symmetry, the optical modes are 4A1g + 2B1g + 4B2g + 6Eg, seen in Raman spectra alone; 4A2u + 8Eu, seen in infrared spectra alone; and A1u + 2A2g + 5B1u + B2u, seen in neither.", "Only a few kinds of bond are examined in naming a mode's motion, so it may also stretch others.", "The lines are at their harmonic, transverse frequencies, and a negative one is imaginary. Stability away from Γ wasn't calculated. Intensities are areas, averaged over directions and for a mole of the formula as it's written. A relative one has the largest as 100, and is null where symmetry forbids the line. Brackets give the direction of the field that is absorbed. Only the main shares of the kinetic energy are given.", "The values leave out spin–orbit coupling.", "The remaining notes are on the crystal's structure and ground state.", "r²SCAN puts Cu's and Ag's filled d levels too high, so such a compound's gap is typically 1 to 2 eV too narrow, and can close."], "values": {"infrared_active_lines": 12, "strongest_line_cm-1": null, "as_calculated_for_the_unstable_structure": {"strongest_line_cm-1": 520, "its_intensity_km_per_mol": 506, "total_intensity_km_per_mol": 1670, "highest_polar_longitudinal_frequency_cm-1": 575, "lines": [{"frequency_cm-1": -32, "symmetry": "B1g", "relative_intensity": null, "raman_active": true, "kinetic_energy": "F 100%", "motion": "turns SnF₆ groups"}, {"frequency_cm-1": -25, "symmetry": "A2g", "relative_intensity": null, "raman_active": false, "kinetic_energy": "F 100%", "motion": "turns SnF₆ groups"}, {"frequency_cm-1": 20, "symmetry": "Eg", "relative_intensity": null, "raman_active": true, "kinetic_energy": "Ag 80%, F 20%"}, {"frequency_cm-1": 28, "symmetry": "Eu (⊥ c)", "relative_intensity": 0, "raman_active": false, "kinetic_energy": "Ag 39%, Sn 34%, F 27%", "motion": "shifts SnF₆ groups"}, {"frequency_cm-1": 63, "symmetry": "B1u", "relative_intensity": null, "raman_active": false, "kinetic_energy": "Ag 81%"}, {"frequency_cm-1": 68, "symmetry": "Eg", "relative_intensity": null, "raman_active": true, "kinetic_energy": "Ag 61%, F 39%"}, {"frequency_cm-1": 82, "symmetry": "Eu (⊥ c)", "relative_intensity": 15, "raman_active": false, "kinetic_energy": "Ag 52%, F 35%"}, {"frequency_cm-1": 97, "symmetry": "A1g", "relative_intensity": null, "raman_active": true, "kinetic_energy": "Ag 99%"}, {"frequency_cm-1": 108, "symmetry": "Eg", "relative_intensity": null, "raman_active": true, "kinetic_energy": "F 64%, Ag 36%", "motion": "turns SnF₆ groups"}, {"frequency_cm-1": 109, "symmetry": "B2g", "relative_intensity": null, "raman_active": true, "kinetic_energy": "Ag 97%"}, {"frequency_cm-1": 110, "symmetry": "Eu (⊥ c)", "relative_intensity": 6, "raman_active": false, "kinetic_energy": "F 53%, Ag 39%"}, {"frequency_cm-1": 112, "symmetry": "B1u", "relative_intensity": null, "raman_active": false, "kinetic_energy": "Sn 53%, F 36%", "motion": "shifts SnF₆ groups"}, {"frequency_cm-1": 128, "symmetry": "A2u (∥ c)", "relative_intensity": 14, "raman_active": false, "kinetic_energy": "Ag 52%, Sn 26%, F 23%"}, {"frequency_cm-1": 135, "symmetry": "A1u", "relative_intensity": null, "raman_active": false, "kinetic_energy": "F 100%", "motion": "bends SnF₆ groups"}, {"frequency_cm-1": 141, "symmetry": "B2u", "relative_intensity": null, "raman_active": false, "kinetic_energy": "F 100%", "motion": "bends SnF₆ groups"}, {"frequency_cm-1": 160, "symmetry": "Eg", "relative_intensity": null, "raman_active": true, "kinetic_energy": "F 79%, Ag 21%", "motion": "turns SnF₆ groups"}, {"frequency_cm-1": 176, "symmetry": "Eu (⊥ c)", "relative_intensity": 0, "raman_active": false, "kinetic_energy": "F 56%, Sn 27%, Ag 17%", "motion": "bends SnF₆ groups"}, {"frequency_cm-1": 215, "symmetry": "Eu (⊥ c)", "relative_intensity": 43, "raman_active": false, "kinetic_energy": "F 66%, Sn 33%", "motion": "bends SnF₆ groups"}, {"frequency_cm-1": 218, "symmetry": "B1g", "relative_intensity": null, "raman_active": true, "kinetic_energy": "F 100%", "motion": "bends SnF₆ groups"}, {"frequency_cm-1": 221, "symmetry": "A2g", "relative_intensity": null, "raman_active": false, "kinetic_energy": "F 100%", "motion": "bends SnF₆ groups"}, {"frequency_cm-1": 222, "symmetry": "B1u", "relative_intensity": null, "raman_active": false, "kinetic_energy": "F 92%", "motion": "bends SnF₆ groups"}, {"frequency_cm-1": 223, "symmetry": "Eu (⊥ c)", "relative_intensity": 8, "raman_active": false, "kinetic_energy": "F 77%, Sn 20%", "motion": "bends SnF₆ groups"}, {"frequency_cm-1": 234, "symmetry": "A2u (∥ c)", "relative_intensity": 10, "raman_active": false, "kinetic_energy": "F 94%", "motion": "bends SnF₆ groups"}, {"frequency_cm-1": 235, "symmetry": "Eg", "relative_intensity": null, "raman_active": true, "kinetic_energy": "F 99%", "motion": "bends SnF₆ groups"}, {"frequency_cm-1": 262, "symmetry": "A1g", "relative_intensity": null, "raman_active": true, "kinetic_energy": "F 99%", "motion": "bends SnF₆ groups"}, {"frequency_cm-1": 266, "symmetry": "A2u (∥ c)", "relative_intensity": 35, "raman_active": false, "kinetic_energy": "F 78%, Sn 22%", "motion": "bends SnF₆ groups"}, {"frequency_cm-1": 285, "symmetry": "B1u", "relative_intensity": null, "raman_active": false, "kinetic_energy": "F 85%", "motion": "bends SnF₆ groups"}, {"frequency_cm-1": 300, "symmetry": "B2g", "relative_intensity": null, "raman_active": true, "kinetic_energy": "F 97%", "motion": "bends SnF₆ groups"}, {"frequency_cm-1": 445, "symmetry": "A1g", "relative_intensity": null, "raman_active": true, "kinetic_energy": "F 100%", "motion": "stretches Sn–F antisymmetrically"}, {"frequency_cm-1": 447, "symmetry": "B2g", "relative_intensity": null, "raman_active": true, "kinetic_energy": "F 100%", "motion": "stretches Sn–F antisymmetrically"}, {"frequency_cm-1": 452, "symmetry": "Eg", "relative_intensity": null, "raman_active": true, "kinetic_energy": "F 100%", "motion": "stretches Sn–F antisymmetrically"}, {"frequency_cm-1": 520, "symmetry": "Eu (⊥ c)", "relative_intensity": 100, "raman_active": false, "kinetic_energy": "F 81%, Sn 19%", "motion": "stretches Sn–F antisymmetrically"}, {"frequency_cm-1": 527, "symmetry": "A2u (∥ c)", "relative_intensity": 54, "raman_active": false, "kinetic_energy": "F 80%, Sn 20%", "motion": "stretches Sn–F antisymmetrically"}, {"frequency_cm-1": 532, "symmetry": "Eu (⊥ c)", "relative_intensity": 44, "raman_active": false, "kinetic_energy": "F 81%, Sn 19%", "motion": "stretches Sn–F antisymmetrically"}, {"frequency_cm-1": 558, "symmetry": "A1g", "relative_intensity": null, "raman_active": true, "kinetic_energy": "F 100%", "motion": "stretches Sn–F symmetrically"}, {"frequency_cm-1": 558, "symmetry": "B2g", "relative_intensity": null, "raman_active": true, "kinetic_energy": "F 100%", "motion": "stretches Sn–F symmetrically"}, {"frequency_cm-1": 567, "symmetry": "B1u", "relative_intensity": null, "raman_active": false, "kinetic_energy": "F 77%, Sn 23%", "motion": "stretches Sn–F antisymmetrically"}]}}, "structure": {"cell": {"a": 5.289, "c": 10.532}, "sites": [["Ag", "4e", 0, 0, 0.3382], ["Sn", "2a", 0, 0, 0], ["F", "4f", 0.2639, 0.2639, 0], ["F", "8j", 0.3186, 0.3186, 0.3628]], "relaxed_in": "r²SCAN", "starting_structure": "a calculated one from the Alexandria database"}, "ground_state": {"method": "r²SCAN", "program": "dft", "energy_above_hull_meV_per_atom": 9, "magnetic_order": "none"}, "notes_on_the_results": {"notes": ["No line or strength counts as a value, since the structure is unstable.", "The Born charges, as means over directions and each element's atoms, are 1.36 for Ag, 3.78 for Sn and −1.08 for F. A line's dipole needn't follow from the mean Born charges, since their principal values run from −1.68 to −0.64 for F.", "An imaginary frequency means that in r²SCAN the crystal would distort along that vibration. Moving the atoms along the vibration at 32i cm⁻¹ would lower the space group to Pnnm.", "The remaining notes are on the crystal's structure and ground state.", "The crystal lies 9 meV per atom above another structure of this formula, one from our own calculations in space group C2/m."]}, "run_times": {"this_property": ["r²SCAN DFPT Γ-point phonons, permittivity and Born charges with their ground state (18 atoms, 75 k-points, further k-points of its own for the field's response): 35 s on 16 vCPUs (AMD EPYC)."]}}